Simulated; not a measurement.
{"formula": "Gd2Cu(SO4)2(TeO3)2", "space_group": "P-1", "property": "surface energy and band edges", "of": {"face": "(0 0 1)", "termination": "Gd, with O at 0.52 Å beneath it as cut"}, "method": {"name": "r²SCAN on a slab, with HSE06 for the band edges that are marked so", "program": "dft", "known_error": "Magnets with a gap are untested, and on ten faces of other crystals ionisation energies were on average 0.8 eV too low in r²SCAN and 0.4 eV off in HSE06, and up to 1.7 and 1.1 too low."}, "notes": ["The slab was started in the crystal's magnetic order, and no other was tried at the face.", "The band edges are the crystal's own, and leave out the face's states in the gap.", "The moments are sizes, for each element's outermost atoms, however deep those lie. Each is within a sphere whose radius is about 0.4 of its atom's shortest bond, so a change in that bond at the face changes the value by that alone.", "The cut breaks 19.5 Gd–O (2.35 to 2.54 Å) bonds per nm², for the two new faces together.", "The slab's atoms weren't shaken in DFT, so any distortion that orders the orbitals at the face may have been missed. In our tests with a U on six faces whose ions have a choice of orbitals, shaking lowered two surface energies, by 12 and 23%.", "The slab is bare and stoichiometric. A learned potential (PET-OMat, with Tb for Gd) chose its cut and starting positions, from which r²SCAN relaxed it, with its middle held. A reconstruction may have been missed.", "The values leave out spin–orbit coupling.", "The remaining notes are on the crystal's structure and ground state.", "r²SCAN can choose the wrong magnetic order, or give one to a crystal that really has none."], "caution": "Some of these results are doubtful; see the notes after them.", "structure": {"cell": {"a": 5.19, "b": 7.913, "c": 8.203, "alpha": 62.19, "beta": 74.17, "gamma": 85.37}, "sites": [["Gd", "2i", 0.0676, 0.25, 0.5203], ["Cu", "1a", 0, 0, 0], ["Te", "2i", 0.4923, 0.7298, 0.1504], ["S", "2i", 0.256, 0.7452, 0.753], ["O", "2i", 0.1387, 0.7444, 0.9365], ["O", "2i", 0.1493, 0.5835, 0.7422], ["O", "2i", 0.1791, 0.9191, 0.595], ["O", "2i", 0.2539, 0.9281, 0.1534], ["O", "2i", 0.2584, 0.5613, 0.3861], ["O", "2i", 0.2703, 0.1858, 0.7606], ["O", "2i", 0.4499, 0.2605, 0.2822]], "relaxed_in": "r²SCAN", "starting_structure": "a measured one from the Crystallography Open Database", "slab": {"atoms": 126, "thickness_A": 21.0, "surface_cell": {"a": 9.11, "b": 9.81, "gamma": 113.5}}}, "values": {"surface_energy_J_per_m2": 0.72, "ionisation_energy_eV": 6.51, "electron_affinity_eV": 4.79, "ionisation_energy_hse06_eV": 8.01, "electron_affinity_hse06_eV": 3.64, "gap_at_face_eV": 1.43, "empty_surface_states_below_conduction_bottom_eV": 0.29, "tensile_surface_stress_averaged_over_directions_N_per_m": 0.7, "outer_atoms_move_out_from_slab_middle_A": {"Gd": -0.47}, "moment_within_spheres_of_topmost_atoms_μB": {"Gd": 6.85, "Cu": 0.68}, "their_moment_within_spheres_in_the_crystal_μB": {"Gd": 6.87, "Cu": 0.69}}, "ground_state": {"method": "r²SCAN", "program": "dft", "energy_above_hull_meV_per_atom": 0, "magnetic_order": "antiferromagnetic"}, "notes_on_the_results": {"notes": ["Relaxing moves O atoms by up to 2.0 Å, so the values are of a face that has rearranged, and may no longer end as it was cut.", "Another cut of this face, which the learned potential puts about as low or lower, wasn't calculated to the end or failed a check.", "The remaining notes are on the crystal's structure and ground state.", "Without a U, the gap in r²SCAN of a compound with moments on an open d shell can be several times too narrow."]}, "run_times": {"this_property": ["The learned potential PET-OMat, first guess at the structure, which DFT may not use (42 atoms): 14 s on 4 vCPUs (Intel Xeon).", "The learned potential PET-OMat, screening and relaxations of candidate slabs, 4 runs: from 2.6 min (at most 96 atoms, 1 face) to 15 min (at most 200 atoms, 9 faces) on 16 vCPUs (AMD EPYC), summing to 31 min.", "r²SCAN relaxation in a fixed cell, 8 runs (spin-polarised, cell with vacuum): from 2.3 min (84 atoms, 4 k-points, 7 steps) to 21 min (126 atoms, 9 k-points, 8 steps) on 16 vCPUs (Intel Xeon), summing to 51 min.", "r²SCAN single point, 16 runs (spin-polarised): from 25 s (42 atoms, 36 k-points) to 11 min (126 atoms, 12 k-points, cell with vacuum) on 16 vCPUs, summing to 45 min.", "r²SCAN single point with band energies, 5 runs (spin-polarised): from 26 s (42 atoms, 18 k-points, bands at 1 k-point) to 19 min (126 atoms, 12 k-points, bands at 14 k-points, cell with vacuum) on 16 vCPUs (Intel Xeon), summing to 46 min.", "HSE06 single point with band energies (42 atoms, 18 k-points, bands at 6 k-points, spin-polarised): 1.7 min on 32 vCPUs (Intel Xeon).", "HSE06 single point, 4 runs (84 atoms, 4 k-points, spin-polarised, cell with vacuum): 7.1 to 11 min each on 16 vCPUs (Intel Xeon), summing to 36 min.", "Together these used 56 vCPU-hours.", "These runs were for 4 cuts of its faces together."]}}